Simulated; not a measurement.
{"formula": "Ca3In2Si3O12", "space_group": "Ia-3d", "property": "point defect", "of": {"defect": "Ca vacancy"}, "method": {"name": "HSE06 supercell at one k-point, with the atoms held where r²SCAN left them after a search in PBEsol, and corrected for its size", "program": "VASP 6.6.1, with our DFT code for the band gap and the permittivities, and pydefect 0.10.1 for the correction", "known_error": "This sort of defect wasn't checked systematically, but donors' levels deeper than 0.1 eV were 0.3 eV from measured ones on average, and anion vacancies' 0.5 eV; it binds localised holes less deeply than our study in r²SCAN, by up to 2 eV in the widest gaps."}, "notes": ["The remaining notes are on the crystal's structure and ground state.", "The gap in r²SCAN is typically 20 to 30% too narrow, by our tests."], "caution": "Some of these results are doubtful; see the notes after them.", "structure": {"cell": {"a": 12.331}, "sites": [["Ca", "24c", 0.125, 0, 0.25], ["In", "16a", 0, 0, 0], ["Si", "24d", 0.375, 0, 0.25], ["O", "96h", 0.0404, 0.0528, 0.6611]], "relaxed_in": "r²SCAN", "starting_structure": "a calculated one from the Materials Project"}, "values": {"stable_charges": null, "transition_levels": null}, "ground_state": {"method": "r²SCAN", "program": "our DFT code", "energy_above_hull_meV_per_atom": 0, "magnetic_order": "none"}, "notes_on_the_results": {"notes": ["Charges from +4 to −2 were calculated, in a supercell of 80 atoms whose images lie 10.7 Å apart. There, at one mean-value k-point, away from Γ, VASP relaxed 40 defect structures with PBEsol, and then, with r²SCAN, the best at each charge that the defect held. A relaxation stops, often at its first step in the second functional, once it is predicted to gain under 4 meV more in the first or 8 meV in the second, and that gain is counted. One that runs out of steps may have up to 50 meV left. The size correction (after Kumagai and Oba) uses a static permittivity of 9.6.", "VASP then ran HSE06 on three of the defect's structures and on the perfect cell, with the atoms held. Those are the states that were stable in r²SCAN or might become so, and the hybrid hasn't tested any other charge. The valence-band top is the perfect cell's highest level, moved by r²SCAN's step from its k-point to the true top, and the gap of 5.7 eV is HSE06's by our DFT code.", "Its levels in HSE06 aren't settled, since not every run finished soundly.", "Counting from the valence-band top, the study from r²SCAN's energies, in the same gap, has (0/−1) not settled; (−1/−2) at 2.20 eV. That study's energy at a charge of −1 isn't plain r²SCAN's, whose self-interaction tends to spread a carrier. The trapped hole's energy is taken from its orbital, as calculated in the same structure without that carrier.", "These further numbers aren't settled. By HSE06's own states, at −1 and −2, (−1/−2) lies 1.47 eV above the valence-band top."]}, "run_times": {"this_property": ["Our DFT code, r²SCAN single point (80 atoms, 3×3×3 k-mesh): 11 s on 16 vCPUs (AMD EPYC).", "Our DFT code, HSE06 single point (80 atoms, 2×2×2 k-mesh): 2.9 min on 32 vCPUs (AMD EPYC).", "Our DFT code, r²SCAN single point with band energies (80 atoms, 3×3×3 k-mesh, bands at 4 k-points): 12 s on 16 vCPUs (AMD EPYC).", "Our DFT code, r²SCAN DFPT Γ-point phonons, permittivity and Born charges with their ground state (80 atoms, 3×3×3 k-mesh, further k-points of its own for the field's response): 5.4 min on 16 vCPUs (AMD EPYC).", "pydefect, finite-size charge corrections, 46 runs: 2 to 3 s each on 4 vCPUs, summing to 1.8 min.", "Its runs, timed or not, include those on the perfect crystal, and the semilocal search for the defect's structures."]}}